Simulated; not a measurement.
{"formula": "C16H14O6Zn", "space_group": "P2_1", "property": "band gap", "method": {"name": "HSE06, without phonons or spin–orbit coupling, but for the values that name the coupling", "program": "dft", "known_error": "In our tests on 150 semiconductors to which it gave 1 to 4 eV, HSE06 missed the measured gap by 0.3 eV on average, and was up to about 1 eV too narrow in ionic ones."}, "notes": ["HSE06's band edges were sought on its k-mesh, at points where the ground state's bands lie at or near their edges, and where its own levels pointed to a narrower gap. So a place that symmetry doesn't fix is usually taken from those bands, and is only rough.", "Coordinates of k are in the reciprocal axes of the conventional cell."], "structure": {"cell": {"a": 5.438, "b": 7.785, "c": 15.788, "beta": 97.69}, "sites": [["Zn", "2a", 0.0051, -0.007, 0.074], ["H", "2a", 0.0303, 0.3519, 0.5915], ["H", "2a", 0.1311, 0.8387, 0.5276], ["H", "2a", 0.2198, 0.6695, 0.2507], ["H", "2a", 0.2183, 0.1991, 0.9318], ["H", "2a", 0.1666, 0.1518, 0.3469], ["H", "2a", 0.2413, 0.7537, 0.8087], ["H", "2a", 0.2547, 0.3473, 0.7356], ["H", "2a", 0.3407, 0.8379, 0.6731], ["H", "2a", 0.3898, 0.3412, 0.8936], ["H", "2a", 0.3394, 0.2888, 0.0978], ["H", "2a", 0.4323, 0.6727, 0.3969], ["H", "2a", 0.3468, 0.3835, 0.2003], ["H", "2a", 0.3846, 0.1558, 0.492], ["H", "2a", 0.373, 0.514, 0.1094], ["C", "2a", 0.0497, 0.9126, 0.5749], ["C", "2a", 0.0727, 0.0044, 0.7211], ["C", "2a", 0.1706, 0.9108, 0.6581], ["C", "2a", 0.1446, 0.5988, 0.3005], ["C", "2a", 0.1708, 0.5048, 0.4484], ["C", "2a", 0.2014, 0.8557, 0.9318], ["C", "2a", 0.2063, 0.4182, 0.6032], ["C", "2a", 0.2635, 0.5984, 0.3835], ["C", "2a", 0.2978, 0.8688, 0.8457], ["C", "2a", 0.3027, 0.5036, 0.5364], ["C", "2a", 0.2934, 0.9892, 0.2105], ["C", "2a", 0.3324, 0.4153, 0.6855], ["C", "2a", 0.3429, 0.0865, 0.3612], ["C", "2a", 0.4395, 0.9986, 0.2959], ["C", "2a", 0.4223, 0.3904, 0.1399], ["C", "2a", 0.4685, 0.0881, 0.4433], ["O", "2a", 0.0871, 0.0683, 0.197], ["O", "2a", 0.1596, 0.9965, 0.9679], ["O", "2a", 0.1749, 0.7126, 0.9654], ["O", "2a", 0.1803, 0.0172, 0.8036], ["O", "2a", 0.2584, 0.3222, 0.9302], ["O", "2a", 0.3641, 0.9013, 0.1506]], "relaxed_in": "r²SCAN+rVV10", "starting_structure": "a measured one from the Crystallography Open Database"}, "values": {"band_gap_eV": 3.5, "gap_type": "indirect, but nearly direct", "valence_top_at": "zone-boundary point k = (0.5, 0, −0.5)", "conduction_bottom_at": "near k = (0.33, 0, 0)", "least_direct_gap_eV": 3.51, "least_direct_gap_at": "near k = (0.38, 0, −0.29)", "band_gap_with_spin_orbit_eV": 3.5}, "ground_state": {"method": "r²SCAN+rVV10", "program": "dft", "energy_above_hull_meV_per_atom": 160, "band_gap_eV": 2.8, "magnetic_order": "none"}, "notes_on_the_results": {"notes": ["At their nearest, the two edges' k-points lie 0.26 Å⁻¹ apart.", "Spin–orbit coupling doesn't change the gap in r²SCAN on this structure, and so is taken not to change HSE06's.", "The remaining notes are on the crystal's structure and ground state.", "Its volume ends 6% smaller than in the measured structure from which it began. The calculation leaves out thermal and zero-point expansion."]}, "run_times": {"this_property": ["HSE06 single point with band energies (74 atoms, 20 k-points, bands at 8 k-points): 53 s on 32 vCPUs (AMD EPYC).", "r²SCAN single point, 2 runs (74 atoms): 13 s (16 k-points) and 39 s (72 k-points) on 16 vCPUs (AMD EPYC).", "r²SCAN single point with band energies, 3 runs (74 atoms, 16 k-points): from 20 s (bands at 11 k-points) to 43 s (bands at 61 k-points) on 16 vCPUs (AMD EPYC), summing to 92 s.", "r²SCAN+SOC single point with band energies (74 atoms, 16 k-points, with a search for the band edges over many further k-points): 3.6 min on 16 vCPUs (AMD EPYC).", "Together these used 2.1 vCPU-hours.", "Of these, the runs added for a study of the band edges with spin–orbit coupling (methods run: r²SCAN, r²SCAN+SOC) used 96 vCPU-minutes.", "A calculation may also rest on runs that weren't added for it."]}}